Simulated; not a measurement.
{"step": "Si–H + H on an anion → bare Si + H₂, in a cell of charge +1", "site": "a dangling bond on Si, backed by two Si and one Ge (a model of the Pb1 centre)", "place": "1.0 Å into the Si₀.₅Ge₀.₅ from interface 1, strained Si₀.₅Ge₀.₅(001) under SiO₂", "stack": "SiO₂ on strained Si₀.₅Ge₀.₅(001)", "series": ["H that takes the H off one passivated site (at H109, a dangling bond on Si, backed by two Si and one Ge (a model of the Pb1 centre)) in a stack of SiO₂ on strained Si₀.₅Ge₀.₅(001), by that H", "the step X–H + H on an anion → bare X + H₂, in a cell of charge +1 (X is the site's own atom), at the dangling bonds in a stack of SiO₂ on strained Si₀.₅Ge₀.₅(001)", "X–H + H on an anion → bare X + H₂, in a cell of charge +1 (X is the site's own atom), at the dangling bond that H109 leaves in a stack of SiO₂ on Si(001) (model 3), and in stacks of the same bonding, by the channel's share of Ge"], "model": "The clean cell has 208 atoms and is 10.9 × 10.9 Å in the plane. It repeats 18 Å of Si₀.₅Ge₀.₅ and 12 Å of amorphous SiO₂, with no vacuum. In the plane the Si₀.₅Ge₀.₅ has r²SCAN's lattice constant of Si (a = 5.444 Å). The alloy is ordered, but its atoms that bond to the film's anions are all Si, and so are those that bear H. Its band edges are those of a 16-atom cell, which in r²SCAN lay within 0.06 eV (about 10% of the gap) of the mean of six random 64-atom ones. The film is one small, fully bonded network of about 2.2 g/cm³, which stands in for the glass. The channel's atoms with one, two and three bonds to O number 2, 5 and 2 at interface 1, and 2, 5 and 0 at interface 2. The cell has the bonds of a model of SiO₂ on Si(001). That is one of 48 networks that were annealed by switching bonds under a model of springs, with six H atoms on chosen sorts of site. The learned potential PET-MAD relaxed the lowest, and r²SCAN chose among eight for a low energy, a clean gap, a small field in the channel and a usual density. The cell was aged until 47 anneals and pushes with PET-MAD proposed nothing that r²SCAN put 0.01 eV lower. r²SCAN then relaxed its atoms and its period. A real interface has many local structures, and this is only one. The disorder of so small a cell leaves a built-in field of about 0.5 V/nm in the film, in HSE06, which shifts its levels with depth.", "method": "Plane-wave PAW DFT in our DFT code, with waves that fade out about a cutoff of 510 eV and end at 561, the one k-point (¼, ¼, ¼) and 0.01 eV of Gaussian smearing. A model of springs sketched routes for this step, with its possible partners and the sides from which they meet. A learned potential followed those, and proposed 4 routes. The meta-GGA r²SCAN took a single point at each one's top, and relaxed the ends of each, with all atoms free in a fixed lattice. It ran a climbing-image nudged elastic band of five inner images on 2 of them, and the one with about the lowest top is given, with a preference for the named bonds and for low ends. The screened hybrid HSE06 then relaxed that route's ends and band again. The values in the double range-separated hybrid HISS are single points on HSE06's structures. A charge's periodic images are removed by this study's own solution of Komsa and Pasquarello's model for layered dielectrics. A band edge is the bulk's in the same functional, lined up by the potential in its layer. Every functional's start, top and end were solved with a search for lower electronic states. This is one step at one site of one model, and another mechanism can be lower. The energies have no vibrations, tunnelling or temperature.", "known_errors": "Against 10 measured activation energies of H₂'s reaction with dangling bonds and of the H's loss, with zero-point terms, HSE06 was 0.35 eV off on average (16% of their size). That missed our marks, but beat predicting no change between like cases. The others' mean misses were: HISS 0.36 eV (17%), r²SCAN 0.39 eV (18%). At the Si and Ge of a channel, its barriers counted from H₂ in the gas were on average 0.33 eV too low (21%), and its energies to free an H atom 0.48 eV too high (18%). Some of the measured barriers count from H₂ dissolved in the oxide, which could move that first error by 0.1 eV (6%) either way. Those are all in Si, SiGe, SiC or SiO₂, and no other material's, passivant's or step's energy was checked. This stack's HSE06 barrier for electrons from Si₀.₅Ge₀.₅ into amorphous SiO₂, as a mean over its interfaces, is 0.70 eV (23%) under one laboratory's measurement. In 162 cases drawn at random, a wider search from another seed found a top over 0.1 eV lower in r²SCAN for 11, by up to 1.05 eV (65% of its barrier). In 124 cases, VASP's r²SCAN barrier on the same structures differed by 0.01 eV on average (0.9%). A site alone was relaxed once from the clean stack's structure, with no search for lower forms. ", "notes": ["In r²SCAN another route's start, with the reactants placed otherwise, lies 0.12 eV under this one's, so the barrier from there is that much higher.", "In r²SCAN another route's end, with the products placed otherwise, lies 0.13 eV under this one's, so the barrier from there is that much higher.", "In r²SCAN the end is lower with more unpaired spins than the path had, and has that state's energy, without a relaxation of its own."], "conventions": "The reaction energy is the end's less the start's. Each is this route's own local minimum, with the reactants or the products side by side, and their lowest form can lie well under it. Atoms keep their numbers in the clean stack, but for added ones and the site's own H, which follow those, and z runs across the layers. Each near atom is given in one periodic image, so a bond may cross the cell's edge. An IAO charge is an atom's charge in our DFT code's intrinsic atomic orbitals. This thin cell's gap is wider than the bulk's, so it can hold a carrier on atoms that it would leave in a thick layer.", "bonds_in_HSE06": {"broken": ["Si102–H209", "O152–H210"], "formed": ["H209–H210"]}, "barrier_eV": {"HSE06": 0.31, "HISS": 0.38, "r²SCAN": 0.22}, "reverse_barrier_eV": {"HSE06": 0.21, "HISS": 0.22, "r²SCAN": 0.42}, "reaction_energy_eV": {"HSE06": 0.1, "HISS": 0.16, "r²SCAN": -0.2}, "eV over the neutral dangling bond alone, H₂ in the gas and a hole at the valence edge of Si₀.₅Ge₀.₅": {"start": {"HSE06": 0.36, "HISS": 0.19, "r²SCAN": 0.71}, "top": {"HSE06": 0.67, "HISS": 0.57, "r²SCAN": 0.93}, "end": {"HSE06": 0.46, "HISS": 0.35, "r²SCAN": 0.51}}, "agreement_of_the_functionals": {"spread_of_the_barrier": "0.16 eV, or 52% of HSE06's barrier", "all_give_the_reaction_energy_one_sign": false}, "paths": {"HSE06": {"distance_along_it_angstrom": [0.0, 0.67, 1.53, 2.42, 3.36, 4.52, 5.37], "uncorrected_energy_eV": [0.0, 0.33, 0.23, 0.26, 0.27, 0.22, 0.19], "lengths_angstrom": {"Si102–H209": [1.51, 1.64, 1.96, 2.57, 2.68, 2.78, 3.23], "O152–H210": [1.0, 1.4, 2.06, 2.34, 2.91, 3.75, 3.75], "H209–H210": [1.36, 0.89, 0.78, 0.75, 0.75, 0.74, 0.74]}}, "r²SCAN": {"distance_along_it_angstrom": [0.0, 0.61, 1.52, 2.43, 3.38, 4.47, 5.4], "uncorrected_energy_eV": [0.0, 0.24, 0.16, 0.11, 0.1, 0.04, -0.02], "lengths_angstrom": {"Si102–H209": [1.51, 1.65, 2.09, 2.72, 2.94, 3.03, 3.26], "O152–H210": [1.02, 1.41, 2.07, 2.29, 2.73, 3.18, 3.83], "H209–H210": [1.32, 0.89, 0.77, 0.75, 0.74, 0.74, 0.74]}}}, "hydrogen's_vibrations_in_r²SCAN": {"moving_atoms_with_all_others_held": ["H209", "H210"], "harmonic_modes_per_cm": {"start": [549, 623, 912, 1198, 2027, 2704], "top": ["332i", 439, 749, 1082, 1565, 2334], "end": [245, 321, 366, 375, 442, 4397]}, "zero_point_energy_to_add_eV": {"barrier": {"H": -0.114, "D": -0.081}, "reverse_barrier": {"H": 0.001, "D": 0.001}, "reaction_energy": {"H": -0.116, "D": -0.082}}}, "rates": {"about": "Estimates as (kT/h) exp(−barrier/kT), with any zero-point term above, and with no entropy or tunnelling. They are for atoms that already lie as at that end, so the supply of a reactant isn't in them. A barrier under 0.15 eV has none, nor has a path with no top between its ends, or an end that is held or that lies over a dip. The isotope ratio is from the harmonic partition functions of the modes above. An error of 0.1 eV is a factor of 18 at 125 °C, and of 6 at 400 °C.", "forward at 125 °C": {"log10_per_second": {"HSE06": 10.4, "HISS": 9.6}, "spread_in_decades": 0.8, "rate_over_that_with_D_for_every_moving_H": 2.8}, "forward at 400 °C": {"log10_per_second": {"HSE06": 11.7, "HISS": 11.2}, "spread_in_decades": 0.5, "rate_over_that_with_D_for_every_moving_H": 1.9}, "reverse at 125 °C": {"log10_per_second": {"HSE06": 10.2, "HISS": 10.1, "r²SCAN": 7.6}, "spread_in_decades": 2.6, "rate_over_that_with_D_for_every_moving_H": 1.9}, "reverse at 400 °C": {"log10_per_second": {"HSE06": 11.6, "HISS": 11.5, "r²SCAN": 10.0}, "spread_in_decades": 1.6, "rate_over_that_with_D_for_every_moving_H": 1.9}}, "electrons_in_HSE06": {"gap of Si₀.₅Ge₀.₅, eV": 0.74, "start": {"iao_charges": {"H209": -0.13, "H210": 0.39, "Si102": 0.02, "O152": -0.75}}, "top": {"iao_charges": {"H209": -0.04, "H210": 0.25, "Si102": 0.11, "O152": -0.85}}, "end": {"iao_charges": {"H209": 0.0, "H210": 0.01, "Si102": 0.16, "O152": -0.91}, "localised orbitals over the valence edge of Si₀.₅Ge₀.₅": [{"eV": 0.03, "spin": "both", "filling": 0.0, "largest_shares": {"Si102": 0.41}}]}}, "ends_in_HSE06": {"start": [{"atom": "H209", "bonds_angstrom": {"Si102": 1.507}}, {"atom": "H210", "bonds_angstrom": {"O152": 1.002}}, {"atom": "Si102", "bonds_angstrom": {"H209": 1.507, "Si97": 2.328, "Si94": 2.333, "Ge91": 2.362}, "bond_angles_degrees": [95.9, 109.5, 110.3, 111.9, 113.2, 114.9]}, {"atom": "O152", "bonds_angstrom": {"H210": 1.002, "Si123": 1.754, "Si125": 1.817}, "bond_angles_degrees": [108.1, 112.6, 138.1]}], "end": [{"atom": "H209", "bonds_angstrom": {"H210": 0.745}}, {"atom": "H210", "bonds_angstrom": {"H209": 0.745}}, {"atom": "Si102", "bonds_angstrom": {"Si94": 2.267, "Ge91": 2.313, "Si97": 2.357}, "bond_angles_degrees": [113.8, 116.8, 123.3]}, {"atom": "O152", "bonds_angstrom": {"Si123": 1.638, "Si125": 1.642}, "bond_angles_degrees": [140.5]}]}, "near_atoms_in_HSE06_angstrom": {"start": {"H210": [-0.44, 0.03, 0.23], "H209": [0.86, 0.01, -0.17], "O152": [-1.25, 0.45, 0.65], "Si102": [1.2, -0.38, -1.58], "Si125": [-0.9, 2.21, 0.93], "O191": [0.68, 2.5, 0.76], "Si123": [-2.64, -0.62, 0.63], "O171": [-2.08, -1.95, -0.03], "Si94": [-0.56, -1.31, -2.8], "O197": [2.29, -2.7, 0.33], "Si101": [-1.6, -2.82, -1.36], "Si97": [2.8, -1.97, -1.02], "O201": [-1.23, 2.31, 2.5], "O173": [0.44, -2.72, 2.29], "O188": [-3.05, -0.81, 2.14], "Ge91": [2.22, 1.45, -2.67], "O203": [-3.85, 0.08, -0.13], "O177": [2.67, -1.3, 2.43], "Ge103": [-2.02, 3.25, -0.99], "O190": [3.09, 3.24, -0.02], "O108": [4.28, -1.31, -1.03], "Si99": [3.81, 2.63, -1.35], "O107": [3.07, -3.11, -2.13], "O166": [3.59, 1.05, 3.19], "Ge86": [0.71, -2.7, -4.25], "Si124": [3.78, -0.56, 3.34], "O208": [5.05, 1.68, -0.84], "Si81": [3.57, 0.12, -4.09]}, "top, those over 0.1 Å from the start": {"H210": [0.0, 0.0, 0.0], "H209": [0.88, -0.14, -0.09], "O152": [-1.19, 0.47, 0.57], "Si102": [1.18, -0.41, -1.69], "Si125": [-0.89, 2.12, 0.9], "Si123": [-2.53, -0.56, 0.62]}, "end, those over 0.1 Å from the start": {"H210": [2.48, 0.54, 0.76], "H209": [3.16, 0.42, 0.5], "Si102": [1.21, -0.43, -1.94], "Si125": [-0.87, 2.0, 0.88], "O191": [0.7, 2.39, 0.67], "Si94": [-0.68, -1.31, -2.83], "O197": [2.16, -2.52, 0.37], "O177": [2.65, -1.41, 2.62], "O107": [3.03, -3.18, -2.01], "O166": [3.56, 0.97, 3.3], "Si124": [3.81, -0.65, 3.43]}}, "other_routes_in_r²SCAN": ["Its top lies 0.17 eV over the given one's."], "run_times": ["r²SCAN relaxation in our DFT code (208 atoms): 57 s on 16 vCPUs (AMD EPYC).", "r²SCAN single point with a search for lower states in our DFT code, 5 runs (207 to 209 atoms): 113 to 571 s each on 16 vCPUs (AMD EPYC, Intel Xeon).", "sketches of the reaction's routes from a model of springs: 3 s on 2 vCPUs (Intel Xeon).", "searches for saddles and their ends with a learned potential, and not DFT (209 atoms): 87 s on one shared H100.", "r²SCAN single point in our DFT code, 4 runs (209 atoms): 52 to 82 s each on 16 vCPUs (AMD EPYC 9755, Intel Xeon 6975P-C).", "r²SCAN relaxation of a reaction's end in our DFT code, 9 runs (207 to 209 atoms): 82 to 761 s each on 16 vCPUs (AMD EPYC, Intel Xeon).", "r²SCAN elastic band in our DFT code, 2 runs (209 atoms): 1,116 to 1,367 s each on 16 vCPUs (Intel Xeon).", "HSE06 relaxation in our DFT code (208 atoms): 292 s on 16 vCPUs (AMD EPYC).", "HSE06 single point with a search for lower states in our DFT code, 2 runs (207 to 208 atoms): 31 to 32 s each on one H200.", "HSE06 relaxation of a reaction's end in our DFT code, 2 runs (209 atoms): 853 to 912 s each on 16 vCPUs (Intel Xeon).", "HSE06 elastic band in our DFT code (209 atoms): 4,750 s on 32 vCPUs (AMD EPYC 9755).", "HSE06 single point with a search for lower states in our DFT code, 3 runs (209 atoms): 33 to 34 s each on one H100.", "HSE06 relaxation of a reaction's end in our DFT code (207 atoms): 21 s on one H200.", "HISS single point with a search for lower states in our DFT code, 4 runs (208 to 209 atoms): 48 to 64 s each on one H100.", "HISS single point with a search for lower states in our DFT code (207 atoms): 46 s on one H200.", "r²SCAN displacements of hydrogen in our DFT code, 3 runs (209 atoms): 242 to 300 s each on 16 vCPUs (AMD EPYC)."]}